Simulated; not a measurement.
{"fragment": "Ru(cymene)", "formula": "RuC10H14", "abbreviations": {"cymene": "p-cymene, C10H14"}, "face": "Ru(10-11)", "about": "Part of a network of reactions for the thermal atomic layer deposition of Ru on itself. The slab was cut from the crystal at rev-vdW-DF2's lattice (a = 2.711, c = 4.276 Å), and is 6.5 Å thick, with its lowest 50% of atoms held. In rev-vdW-DF2 its surface energy is 10% above that of the lowest face that was tried, (0001). In rev-vdW-DF2's tests of this slab with Cl, CO and an adatom, a finer k-mesh than the energies' moved an energy of adsorption by up to 0.02 eV (1.0%), a wider cell (where the site was the same) by 0.008 eV (0.4%), and more held layers by 0.09 eV (4.8%), where the percentages are of those energies' mean size.", "method": "Plane-wave PAW DFT. rev-vdW-DF2 made the structures and vibrations, from starts that learned potentials proposed, and r²SCAN+rVV10, optB88-vdW and RPBE are single points on those structures. optB88-vdW is close kin to rev-vdW-DF2, so their agreement shows little, and RPBE has no dispersion, so it binds large fragments too weakly. A star marks what is adsorbed. Each fragment is alone in its cell on a clean face, where a film that grows is crowded and rough. Energies are electronic, with no zero-point energy unless they say so. The slab is Ru96, with its lowest 48 atoms held, in a cell of 1.59 nm² by 25 Å, with a dipole correction. Its k-mesh is 2×2 shifted for structures and 2×2 shifted for energies, which are extrapolated from a Gaussian smearing of 0.2 eV. Each energy had a search for lower electronic states. rev-vdW-DF2's also tested for a magnet, and the other methods have spin only where it found one. Free molecules and solids were relaxed in rev-vdW-DF2 too, in cells and meshes of their own, and each method has one cutoff for them and the slab. Atoms count as bonded within 1.22 times the sum of their covalent radii plus 0.1 Å, and hollows of different stacking aren't told apart. Wavenumbers are with the slab held still, so by the reduced mass the stretch of a bond to one of its atoms is too low, by up to about half where that atom is much the lighter.", "search": "The learned potential PET-MAD relaxed 112 starts, which were made by docking it at random sites. It then tried 96 changes to the lowest. Another learned potential relaxed 144 more starts. DFT relaxed 4 of the proposed structures.", "known_errors": ["Against 9 binding energies of H, O and small molecules on Ru, Rh and Ir, derived from measurements, the mean absolute error was 0.33 eV (29% of the mean size) in rev-vdW-DF2, 0.49 (43%) in r²SCAN+rVV10, 0.33 (29%) in optB88-vdW and 0.29 (25%) in RPBE. In rev-vdW-DF2, all of them were too strong. RPBE's error is mostly that of NH₃ and two alkanes, which it binds too weakly or not at all. In rev-vdW-DF2, 7 differences between them of over 0.2 eV (0.61 on average) were 25% off, and 100% had the right sign. So rev-vdW-DF2 missed our pass mark (0.2 eV and 25%, with differences under 50% off and 85% right in sign). Trends between faces are barely tested. No measured case had a halogen, a precursor or a large ligand, or was on Mo or a compound.", "In all 26 whole reactions that were checked against tabulated enthalpies (of metal halides, carbonyls and RuO₄), all four methods put the way from the gaseous precursor to the film too far uphill, by a mean 1.6 to 1.9 eV a molecule (47% to 57% of the mean size). Their spread doesn't show this error, and how it's shared among the steps is unknown.", "A random 75 early fragments were searched again, about three times as hard and from another seed. In rev-vdW-DF2 that found a state over 0.1 eV lower (3% of a mean formation energy) in 6 of them, by at most 0.8 eV. The larger ones among them had had about 50 to 65 starts on PET-MAD, where later ones have 112."], "first_starts_that_became_something_else_on_PET-MAD": {"Ru(cyclo[C(CH(CH3)2)CCHC(CH3)CHCH])* + H*": 2, "Ru([CH3][C]1[CH][CH]2[C][C]([CH]([CH3])[CH3])[CH]12)* + H*": 1}, "formation_energy_eV": {"reaction": "Ru(solid) + 10 CH4(g) → Ru(cymene)* + 13 H2(g)", "rev-vdW-DF2": 6.75, "r²SCAN+rVV10": 7.59, "optB88-vdW": 6.64, "RPBE": 9.77, "range": "3.13 eV, 41% of their mean size (0.95 eV without RPBE)", "signs": "agree"}, "in_rev-vdW-DF2": {"bonded": "Ru to 4 Ru", "bonds_to_the_slab_Å": {"Ru1–Ru(s)": [2.54, 2.55, 2.62, 2.63]}, "own_bonds_Å": {"Ru1–C6": 2.28, "C2–C6": 1.5, "Ru1–C7": 2.27, "C6–C7": 1.42, "Ru1–C9": 2.29, "C7–C9": 1.42, "Ru1–C11": 2.33, "C9–C11": 1.43, "C11–C12": 1.52, "C12–C14": 1.52, "C12–C18": 1.53, "Ru1–C22": 2.29, "C11–C22": 1.43, "Ru1–C24": 2.26, "C6–C24": 1.43, "C22–C24": 1.42}, "bader_charge_e": 0.23, "bader_charges_e": {"Ru1": 0.24, "C2": 0.03, "C6": -0.05, "C7": -0.08, "C9": -0.08, "C11": -0.06, "C12": 0.07, "C14": 0.01, "C18": 0.03, "C22": -0.08, "C24": -0.08}, "work_function_eV": {"clean": 5.2, "with_it": 4.17}, "d_band_centre_of_the_bonded_atoms_when_clean_eV": -1.38, "largest_move_of_a_slab_atom_Å": 0.09, "wavenumbers_cm-1": "36 50 53 82 96 105 108 149 159 178 194 209 250 271 302 321 341 355 394 405 432 468 536 608 635 674 784 815 843 865 896 908 913 945 971 983 1013 1031 1075 1109 1111 1149 1164 1196 1232 1253 1280 1332 1343 1364 1365 1367 1418 1424 1427 1428 1443 1451 1458 1464 1511 2602 2842 2929 2941 2957 2992 3007 3013 3016 3023 3087 3090 3097 3118", "poses_and_their_eV_above_it_on_the_structures_mesh": [["Ru to 4 Ru", 0.0], ["Ru to 4 Ru", 0.02], ["Ru to 5 Ru; C to 1 Ru (×3); C to 2 Ru (×2)", 0.25]], "structure_Å": "Ru1 0.00 0.00 1.63; C2 -2.46 1.34 3.62; H3 -3.27 0.81 3.09; H4 -2.74 1.44 4.68; H5 -2.37 2.34 3.18; C6 -1.17 0.58 3.50; C7 0.09 1.25 3.53; H8 0.11 2.34 3.57; C9 1.31 0.54 3.43; H10 2.24 1.10 3.40; C11 1.33 -0.88 3.32; C12 2.62 -1.68 3.23; H13 2.59 -2.22 2.25; C14 3.88 -0.83 3.26; H15 3.88 -0.07 2.46; H16 4.00 -0.30 4.22; H17 4.77 -1.47 3.11; C18 2.68 -2.77 4.31; H19 3.60 -3.37 4.18; H20 2.70 -2.32 5.32; H21 1.82 -3.46 4.26; C22 0.07 -1.56 3.30; H23 0.04 -2.64 3.17; C24 -1.15 -0.84 3.38; H25 -2.09 -1.39 3.32; Ru(s) 1.83 0.21 -0.24; Ru(s) 0.11 -1.86 -0.24; Ru(s) -0.15 1.98 0.05; Ru(s) -1.98 -0.22 0.04"}, "run_times": ["a search for a fragment's poses with the learned potential PET-MAD (121 atoms): 1,361 s on 16 vCPUs (Intel Xeon).", "relaxations with a learned potential, and not DFT (121 atoms): 27 s on one shared H100.", "rev-vdW-DF2 relaxation of a slab, 5 runs (96 to 121 atoms): 107 to 1,781 s each on 16 vCPUs (AMD EPYC, Intel Xeon).", "rev-vdW-DF2 single point on a slab, with a search for lower electronic states, 3 runs (96 to 121 atoms): 45 to 539 s each on 16 vCPUs (AMD EPYC, Intel Xeon).", "r²SCAN+rVV10 single point on a slab, with a search for lower electronic states, 2 runs (96 to 121 atoms): 383 to 422 s each on 16 vCPUs (AMD EPYC, Intel Xeon).", "optB88-vdW single point on a slab, with a search for lower electronic states, 2 runs (96 to 121 atoms): 58 to 106 s each on 16 vCPUs (AMD EPYC).", "RPBE single point on a slab, with a search for lower electronic states, 2 runs (96 to 121 atoms): 39 to 44 s each on 16 vCPUs (AMD EPYC).", "rev-vdW-DF2 force constants of an adsorbate by finite differences in the DFT code, 5 runs (121 atoms): 1,401 to 2,684 s each on 16 vCPUs (AMD EPYC, Intel Xeon)."]}